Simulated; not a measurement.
{"formula": "SrGa4O7", "space_group": "C2/c", "property": "quasiparticle band gap", "method": {"name": "G₀W₀ from r²SCAN, without phonons or spin–orbit coupling, but for the values that name the coupling", "program": "dft", "known_error": "In our tests on 25 oxides such as SnO₂, CaO and LaAlO₃, G₀W₀ from r²SCAN missed 12 measured band gaps by 0.4 eV on average, either way, and lay 0.3 above 13 edges of absorption."}, "notes": ["For the gap with spin–orbit coupling, each band edge is moved as the coupling moves it in r²SCAN.", "Excitons absorb light below this gap: by some tens of meV in a covalent semiconductor, by up to several tenths of an eV in an oxide, and by 1 to 4 eV where molecular ions or separate groups, such as NO₂⁻ or VO₄³⁻, hold them.", "The DFT code gives the quasiparticle levels, and our own scripts extrapolate them in plane waves and k-points and interpolate them onto a denser mesh of k-points.", "Coordinates of k are in the reciprocal axes of the conventional cell."], "caution": "Some of these results are doubtful; see the notes after them.", "values": {"band_gap_eV": 5.21, "gap_type": "indirect, but nearly direct", "valence_top_at": "zone-boundary point k = (0.5, 0.5, 0)", "conduction_bottom_at": "Γ", "least_direct_gap_eV": 5.23, "least_direct_gap_at": "Γ", "numerical_error_eV": 0.08, "quasiparticle_weight_at_valence_top": 0.77, "quasiparticle_weight_at_conduction_bottom": 0.85, "gap_between_the_same_states_in_r²SCAN_eV": 3.22, "gap_between_the_same_states_with_bare_exchange_eV": 12.7, "band_gap_with_spin_orbit_eV": 5.21, "least_direct_gap_with_spin_orbit_eV": 5.23}, "structure": {"cell": {"a": 13.488, "b": 9.215, "c": 5.713, "beta": 105.82}, "sites": [["Sr", "4e", 0, 0.1867, 0.25], ["Ga", "8f", 0.1195, 0.4396, 0.7596], ["Ga", "8f", 0.1684, 0.0881, 0.797], ["O", "4e", 0, 0.4651, 0.25], ["O", "8f", 0.1162, 0.0455, 0.0528], ["O", "8f", 0.1205, 0.2576, 0.6466], ["O", "8f", 0.1887, 0.4375, 0.0947]], "relaxed_in": "r²SCAN", "starting_structure": "a measured one from the Crystallography Open Database"}, "ground_state": {"method": "r²SCAN", "program": "dft", "energy_above_hull_meV_per_atom": 4, "band_gap_eV": 3.21, "magnetic_order": "none"}, "notes_on_the_results": {"notes": ["Other k-points, in another valley or along a flat band, lie so near an edge in energy that whether the gap is direct is too close to tell. Taken at face value, the valence band is 0.01 eV lower at the zone-boundary point k = (1, 0, 0) than at the zone-boundary point k = (0.5, 0.5, 0).", "In r²SCAN the valence-band top is at Γ, where G₀W₀'s band is too near its own top to tell which is higher.", "On 18 k-points, with the screening and the empty bands cut off at 100 eV, G₀W₀'s gap is an unconverged 4.79 eV. Extrapolating the mesh, from 9 and 18 points, changes that by −0.01 eV. Extrapolating the basis, by runs with harder PAW files and cutoffs of up to 260 eV on a coarser mesh, and by a remainder that is fitted to higher cutoffs in small cells, changes it by +0.43 eV. An edge lies between the mesh's points, where the correction is interpolated. The numerical error is about ±0.08 eV, mostly from the basis.", "Spin–orbit coupling changes r²SCAN's gap by under 0.02 eV."]}, "run_times": {"this_property": ["G₀W₀@r²SCAN quasiparticle energies with their ground state, 3 runs (24 atoms): from 14 s (9 k-points, 880 bands, 100 eV screening cutoff) to 96 s (2 k-points, 3,388 bands, 260 eV screening cutoff) on 16 vCPUs (AMD EPYC), summing to 2.2 min.", "G₀W₀@r²SCAN quasiparticle energies with their ground state, 3 runs (24 atoms, 2 k-points): from 17 s (880 bands, 100 eV screening cutoff) to 82 s (1,780 bands, 165 eV screening cutoff) on 4 vCPUs (AMD EPYC), summing to 2.4 min.", "r²SCAN single point with band energies (24 atoms, 32 k-points, bands at 8 k-points): 18 s on 4 vCPUs (AMD EPYC).", "r²SCAN+SOC single point with band energies (24 atoms, 32 k-points, with a search for the band edges over many further k-points): 26 s on 16 vCPUs (AMD EPYC).", "Together these used 53 vCPU-minutes."]}}